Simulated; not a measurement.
{"property": "binding energies and charge levels of a defect pair", "host": "monoclinic ZrO₂", "formula": "ZrO2", "space_group": "P2_1/c", "defect": "Al on a site of Zr next to an interstitial H", "symbol": "Al_Zr–H_i", "method": "The defects' values and the gaps are calculated by DFT, and not measured. The main ones are the hybrid HSE06's, with PBE0's and r²SCAN's beside them where those were obtained. The program is the DFT code, a plane-wave PAW code, at 420 eV, with one mean-value k-point in each supercell. In every functional the cell is held at r²SCAN's lattice, and the host's sites and the distances between them are r²SCAN's. At each charge r²SCAN relaxed many starts in the small cell (sites, bonds made or broken, spins and random moves), and the best of those in the main cell. HSE06 then relaxed the best few at the charges that might be stable, with further starts where a carrier might settle on one atom. PBE0, whose gap is wider, relaxed HSE06's lowest states again. Charged cells have Kumagai and Oba's correction (Phys. Rev. B 89, 195205), by our own code, with the static permittivity. Band edges are the perfect crystal's in the same functional, a hybrid's from a coarse mesh plus r²SCAN's change to a fine one, and they aren't shifted to the measured gap. As a check of the size, r²SCAN's lowest structures were relaxed again in the large cell. There is no spin–orbit coupling, dispersion term or vibrational energy. Each run's spin is collinear and fixed. Open shells with no net spin were tried only on dangling bonds in a covalent crystal, or where some moments had turned over by themselves. Holes on separate anions were mostly tried only with parallel spins, so their net spin is undecided.", "known_error": "Against 60 measured levels of pairs, most of them in Si and none a deep one in an oxide, this method's HSE06 missed by 0.09 eV on average and by at most 0.42, so close levels or spins may be in the wrong order, and 14 of the 60 came out metastable or at or beyond a band's edge. Against 18 measured binding energies HSE06 missed by 0.21 eV on average and by at most 0.74, nearly always binding too strongly. Other functionals' values weren't checked against measurements. Levels in wide-gap oxides and nitrides are probably less sure, since they move with the share of exact exchange. The large cell moved about 95% of r²SCAN's levels and bindings by 0.09 eV or less, though it tends to move a layered host's further. Searching 61 defects again, with three times the random moves, found a lower state in HSE06 for 5 of them, by 0.2 to 0.5 eV, and at 7 of 183 stable charges.", "definitions": "The two parts are nearest neighbours of their kinds of site, and an interstitial lies beside its partner or on an atom beside it. A binding energy is the separate parts' energy less the pair's, so it's positive where they attract. At a fixed charge the parts share it in the cheapest way that their counted states allow, which may leave a hole (h⁺) or an electron (e⁻) to the crystal. At a given Fermi level each has its own stable charge, and electrons come and go at that level. A neutral defect is the lowest of its neutral state and its charged ones with their carriers given to the crystal, at the band's edge or self-trapped. Each charge has the lowest sites, shape and spin that were found for it, so a level may join states on unlike sites. Levels are thermodynamic. Stable charges, structures and unlabelled values are HSE06's. A level at or just beyond an edge is of a localised state, and may lie inside the real gap, above all where HSE06's is too narrow. Another functional's values are for the same charges, from its own valence band, and may lie outside its own gap. They're left out where no such state was obtained in it, or its lowest isn't counted. A state isn't counted if a carrier has over 30% of its weight spread on the far half of the atoms, so shallow, hydrogen-like levels are missing, and such a donor or acceptor shows as charged across the gap. Nor is one in which the host breaks down at an extreme charge, by joining its anions with more holes than the parts bring or by further atoms leaving their sites, though most that have a milder charge's shape do count, as do most pairs with v_O at +2. Such states weren't searched in full. A state's energy is its cell's less the perfect cell's, with its electrons exchanged at the valence band's top and no reservoir for its atoms. Its nearest atoms are in Å from its middle. An atom's moment is the spin in its share of the cell, which can be a neighbour's dangling bond's. A small v is a vacancy.", "notes_with_values_in_HSE06_unless_they_name_another_method": ["Some of these results are doubtful; see the notes after them."], "band_gap_eV": {"HSE06": 5.21, "PBE0": 5.97, "r2SCAN": 4.16}, "binding_energies": {"at_fixed_charge": [{"reaction": "Al_Zr(+1) + H_i(+1) → Al_Zr–H_i(+2)", "doubt": "Undecided, since in HSE06 it would move by +0.7 eV with the rearranged states that aren't counted.", "binding_eV": {"HSE06": 0.09, "PBE0": 0.09}}, {"reaction": "Al_Zr(0) + H_i(+1) → Al_Zr–H_i(+1)", "binding_eV": {"HSE06": 0.4, "PBE0": 0.39, "r2SCAN": 0.45, "r2SCAN_in_the_large_cell": 0.46}}, {"reaction": "Al_Zr(-1) + H_i(+1) → Al_Zr–H_i(0)", "binding_eV": {"HSE06": 0.78, "PBE0": 0.78, "r2SCAN": 0.73, "r2SCAN_in_the_large_cell": 0.73}}, {"reaction": "Al_Zr(-1) + H_i(-1) → Al_Zr–H_i(-2)", "binding_eV": {"HSE06": 0.09, "PBE0": 0.09, "r2SCAN": 0.06, "r2SCAN_in_the_large_cell": 0.04}}], "by_fermi_level_in_HSE06": [{"fermi_level": "the host's own trapped hole's", "reaction": "Al_Zr(+1) + H_i(+1) → Al_Zr–H_i(+2)", "binding_eV": {"HSE06": 0.09}}, {"fermi_level": "mid-gap", "reaction": "Al_Zr(-1) + H_i(+1) → Al_Zr–H_i(0)", "binding_eV": {"HSE06": 0.78}}, {"fermi_level": "the conduction band's bottom", "reaction": "Al_Zr(-1) + H_i(-1) → Al_Zr–H_i(-2)", "binding_eV": {"HSE06": 0.09}}], "between_neutral_defects_in_HSE06": {"binding_eV": {"HSE06": 4.88}, "with_their_carriers_in_the_crystal": []}}, "stable_charges_in_HSE06": [2, 1, 0, -2], "charge_transition_levels": [{"transition": "(+2/+1)", "above_valence_band_eV": {"HSE06": 0.24, "PBE0": 0.62}, "below_conduction_band_in_HSE06_eV": 4.97}, {"transition": "(+1/0)", "above_valence_band_eV": {"HSE06": 0.52, "PBE0": 0.91, "r2SCAN": -0.02, "r2SCAN_in_the_large_cell": -0.02}, "below_conduction_band_in_HSE06_eV": 4.68}, {"transition": "(0/-2)", "above_valence_band_eV": {"HSE06": 4.35, "PBE0": 4.73, "r2SCAN": 3.57, "r2SCAN_in_the_large_cell": 3.57}, "below_conduction_band_in_HSE06_eV": 0.86}], "levels_of_metastable_charges_between": [{"transition": "(0/-1)", "above_valence_band_eV": {"HSE06": 5.2}, "below_conduction_band_in_HSE06_eV": 0.01}, {"transition": "(-1/-2)", "above_valence_band_eV": {"HSE06": 3.49}, "below_conduction_band_in_HSE06_eV": 1.72}], "parts_alone": {"Al_Zr": {"stable_charges_in_HSE06": [1, 0, -1], "charge_transition_levels": [{"transition": "(+1/0)", "above_valence_band_eV": {"HSE06": 0.54, "PBE0": 0.92, "r2SCAN": 0.0, "r2SCAN_in_the_large_cell": -0.01}, "below_conduction_band_in_HSE06_eV": 4.67}, {"transition": "(0/-1)", "above_valence_band_eV": {"HSE06": 0.91, "PBE0": 1.3, "r2SCAN": 0.26, "r2SCAN_in_the_large_cell": 0.25}, "below_conduction_band_in_HSE06_eV": 4.3}]}, "H_i": {"stable_charges_in_HSE06": [1, -1], "charge_transition_levels": [{"transition": "(+1/-1)", "above_valence_band_eV": {"HSE06": 4.0, "PBE0": 4.39, "r2SCAN": 3.23, "r2SCAN_in_the_large_cell": 3.23}, "below_conduction_band_in_HSE06_eV": 1.21}], "levels_of_metastable_charges_between": [{"transition": "(+1/0)", "above_valence_band_eV": {"HSE06": 5.01}, "below_conduction_band_in_HSE06_eV": 0.2}, {"transition": "(0/-1)", "above_valence_band_eV": {"HSE06": 2.99}, "below_conduction_band_in_HSE06_eV": 2.22}]}}, "states": [{"method": "HSE06", "charge": 2, "stable_for_fermi_levels_eV": [0.0, 0.24], "net_spin_μB": 2, "structure": "One Al lies 0.40 Å from a 7-fold site of Zr, with 6 O at 1.88 to 2.03 Å and 1 H at 2.36 Å. One H lies between the sites, with 1 O at 0.97 Å. Those two atoms are 2.36 Å apart. Its largest moments, in μB, are 0.83 on O, 0.76 on O and 0.13 on O.", "energy_eV": {"HSE06": 3634.449}, "of_which_Kumagai_Oba_correction_eV": 0.04, "nearest_atoms": ["Al 0.77 0.29 -0.85", "H -0.77 -0.29 0.85", "O -0.40 -0.96 0.25", "O 2.13 -0.90 -1.35", "O 1.71 1.68 -1.76", "O -0.09 -0.47 -2.39", "O -0.87 1.35 -0.86", "O 1.43 1.24 0.74", "O -0.98 -0.55 2.84", "Zr 0.23 -2.08 2.23", "O -1.46 1.98 1.72", "O -3.34 -0.90 1.14", "Zr -2.73 0.59 2.59", "Zr -2.31 -2.47 -0.10", "O 1.99 -1.07 1.35"], "next_state_found": {"method": "HSE06", "higher_by_eV": {"HSE06": 0.04}, "net_spin_μB": 2, "structure": "One H lies between the sites, with 1 O at 0.97 Å. One Al lies 0.43 Å from a 7-fold site of Zr, with 6 O at 1.87 to 2.20 Å and 1 H at 2.23 Å. Those two atoms are 2.23 Å apart. Its largest moments, in μB, are 0.88 on O, 0.77 on O and 0.11 on O."}}, {"method": "HSE06", "charge": 1, "stable_for_fermi_levels_eV": [0.24, 0.52], "net_spin_μB": 1, "structure": "One Al lies 0.44 Å from a 7-fold site of Zr, with 6 O at 1.88 to 2.17 Å and 1 H at 2.27 Å. One H lies between the sites, with 1 O at 0.97 Å. Those two atoms are 2.27 Å apart. Its largest moments, in μB, are 0.77 on O and 0.12 on O.", "energy_eV": {"HSE06": 3634.687}, "of_which_Kumagai_Oba_correction_eV": -0.057, "nearest_atoms": ["Al 0.80 0.36 -0.73", "H -0.80 -0.36 0.73", "O -0.31 -1.13 0.40", "O -0.86 1.24 -0.68", "O 0.04 -0.47 -2.26", "O 1.83 1.69 -1.62", "O 2.23 -0.90 -1.19", "O 1.52 1.25 0.89", "O -0.87 -0.57 3.01", "O -3.21 -0.93 1.30", "Zr 0.32 -2.09 2.36", "Zr -2.19 -2.51 0.05", "O -1.36 2.02 1.95", "Zr -2.60 0.57 2.73", "O -2.80 -1.00 -1.32", "O 2.10 -1.08 1.50"], "next_state_found": {"method": "HSE06", "higher_by_eV": {"HSE06": 0.09}, "net_spin_μB": 1, "structure": "One Al lies 0.41 Å from a 7-fold site of Zr, with 6 O at 1.85 to 2.18 Å. One H lies between the sites, with 1 O at 0.97 Å. Those two atoms are 2.47 Å apart. Its largest moments, in μB, are 0.78 on O."}}, {"method": "HSE06", "charge": 0, "stable_for_fermi_levels_eV": [0.52, 4.35], "net_spin_μB": 0, "structure": "One Al lies 0.43 Å from a 7-fold site of Zr, with 6 O at 1.88 to 2.17 Å and 1 H at 2.28 Å. One H lies between the sites, with 1 O at 0.97 Å. Those two atoms are 2.28 Å apart.", "energy_eV": {"HSE06": 3635.211}, "of_which_Kumagai_Oba_correction_eV": 0, "nearest_atoms": ["Al 0.83 0.36 -0.69", "H -0.83 -0.36 0.69", "O -0.32 -1.13 0.38", "O -0.83 1.25 -0.68", "O 1.87 1.68 -1.62", "O 0.07 -0.47 -2.25", "O 2.27 -0.88 -1.20", "O 1.51 1.39 0.91", "O -0.83 -0.57 3.02", "O -3.18 -0.93 1.31", "Zr -2.14 -2.53 0.06", "Zr 0.44 -2.05 2.35", "O -1.32 2.01 1.95", "Zr -2.55 0.56 2.75", "O -2.77 -1.01 -1.31", "O 2.07 -1.14 1.53"], "next_state_found": {"method": "HSE06", "higher_by_eV": {"HSE06": 0.12}, "net_spin_μB": 0, "structure": "One Al lies 0.41 Å from a 7-fold site of Zr, with 6 O at 1.85 to 2.19 Å. One H lies between the sites, with 1 O at 0.96 Å. Those two atoms are 2.46 Å apart."}}, {"method": "HSE06", "charge": -1, "stable_for_fermi_levels_eV": null, "net_spin_μB": 1, "structure": "One Al lies 0.40 Å from a 7-fold site of Zr, with 6 O at 1.88 to 2.11 Å and 1 H at 2.27 Å. One H lies between the sites, with 1 O at 0.96 Å. Those two atoms are 2.27 Å apart. Its largest moments, in μB, are 0.35 on Zr.", "energy_eV": {"HSE06": 3640.413}, "of_which_Kumagai_Oba_correction_eV": 0.187}, {"method": "HSE06", "charge": -2, "stable_for_fermi_levels_eV": [4.35, 5.21], "net_spin_μB": 0, "structure": "One H lies between the sites, with 3 Zr at 1.95 to 2.22 Å and 4 O at 2.11 to 2.34 Å. One Al lies 0.43 Å from a 7-fold site of Zr, with 5 O at 1.84 to 2.03 Å. Those two atoms are 3.94 Å apart.", "energy_eV": {"HSE06": 3643.903}, "of_which_Kumagai_Oba_correction_eV": 0.563, "nearest_atoms": ["H 1.33 -1.25 -0.73", "Al -1.33 1.25 0.73", "O -1.96 1.93 -0.86", "O -2.86 0.17 0.78", "O -0.31 -0.16 0.02", "O -2.17 2.61 1.77", "Zr 1.50 0.67 -1.02", "O 0.30 2.31 0.17", "Zr -0.60 -1.77 -1.45", "O 0.39 -2.94 0.18", "O 2.94 -0.56 -2.00", "Zr 1.07 -1.33 1.47", "O 2.30 0.17 0.84", "O 0.43 -0.28 -2.75", "O 0.91 -2.95 -2.49", "O -0.40 -0.29 2.60", "O 3.28 -3.29 -0.82", "O 0.20 2.39 2.91", "Zr -3.62 0.76 -1.14"], "next_state_found": {"method": "HSE06", "higher_by_eV": {"HSE06": 0.18}, "net_spin_μB": 0, "structure": "One H lies between the sites, with 3 Zr at 2.00 to 2.34 Å and 4 O at 2.14 to 2.28 Å. One Al lies on a 7-fold site of Zr, with 6 O at 1.86 to 2.37 Å. Those two atoms are 3.07 Å apart."}}], "search": {"charges_tried": [-4, -3, -2, -1, 0, 1, 2], "r2SCAN_relaxations_in_the_small_cell": 537, "r2SCAN_relaxations_in_the_main_cell": 40, "HSE06_relaxations": 31}, "host_crystal": {"lattice": "relaxed in r²SCAN", "primitive_cell_Å": ["5.1540 0.0000 -0.0098", "0.0000 5.2256 0.0000", "-0.8618 0.0000 5.2606"], "atoms_Å": ["Zr 0.9036 0.2201 1.5249", "Zr 3.3885 5.0055 3.7259", "Zr 3.8195 2.8328 1.0956", "Zr 0.4727 2.3927 4.1552", "O -0.1904 3.8812 2.7459", "O 4.4826 1.3444 2.5049", "O 4.0516 1.2684 5.1352", "O 0.2405 3.9572 0.1156", "O 1.6574 0.8734 3.4432", "O 2.6348 4.3522 1.8076", "O 2.2039 3.4861 4.4379", "O 2.0883 1.7394 0.8129"], "static_permittivity_in_r2SCAN_xx_yy_zz": [22.5, 21.0, 16.8], "supercells": {"small": {"atoms": 72, "nearest_image_Å": 9.6}, "main": {"atoms": 144, "nearest_image_Å": 12.5, "matrix": [[-1, -2, -1], [1, -2, 1], [-2, 1, 1]], "k_point": [0.23, -0.23, 0.208]}, "large": {"atoms": 288, "nearest_image_Å": 16}}}, "notes_on_the_results": {"notes_with_values_in_HSE06_unless_they_name_another_method": ["Al_Zr–H_i(+2) has a state in which atoms of the host have joined or left their sites to take the further holes, which isn't counted. It would lie under the less positive charges for a Fermi level below 1.10 eV. The state that is given lies 1.44 eV above it.", "Al_Zr(+1) has a state in which atoms of the host have joined or left their sites to take the further holes, which isn't counted. It would lie under the less positive charges for a Fermi level below 1.12 eV. The state that is given lies 0.79 eV above it.", "Al_Zr(+2) has a state in which atoms of the host have joined or left their sites to take the further holes, which isn't counted. It would lie under the less positive charges for a Fermi level below 1.07 eV.", "In HSE06 the host traps a hole by itself, 0.17 eV from the band's edge, so a further one that a defect holds no more than 0.05 eV deeper isn't counted."]}, "run_times": ["search of many r²SCAN relaxations, four at a time, in the small cell, 10 runs (72 to 73 atoms): 695 to 2,551 s each on 16 vCPUs (AMD EPYC).", "r²SCAN relaxation, in the main cell, 41 runs: 39 to 470 s each on 8 vCPUs (AMD EPYC).", "HSE06 band edges, in the primitive cell (12 atoms): 15 s on 32 vCPUs (AMD EPYC).", "r²SCAN band edges, in the primitive cell, 2 runs (12 atoms): 4 to 33 s each on 32 vCPUs (AMD EPYC).", "HSE06 relaxation, in the main cell, 32 runs: 6 to 34 s each on one H100.", "r²SCAN relaxation, in the large cell, 5 runs: 4 to 11 s each on one H100.", "PBE0 relaxation, in the main cell, 5 runs: 6 to 15 s each on one H100.", "PBE0 band edges, in the primitive cell (12 atoms): 13 s on 32 vCPUs (AMD EPYC)."]}